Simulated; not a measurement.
{"series": "β-Hydride elimination from vinyl in M(vinyl)2, in the gas", "what_changes": "the central atom, M", "about": "These values are gathered from the members' own records, and the series may have further members that aren't given here. A pair of members is compared in the methods that have both. The methods disagree on it if two put it in opposite orders, each by more than any stated margin, and it's otherwise too close to tell if one is within that margin. Signs are counted likewise. A percentage is null where the mean size is within the margin. Agreement between methods doesn't show that they're right.", "quantities": [{"quantity": "the reaction's enthalpy at 298 K, in kJ/mol", "methods_and_checks": ["Single points, in Gaussian bases, on PBE0-D3(BJ) structures, with shared vibrational and spin–orbit terms. CCSD(T) is in a triple-zeta basis, with MP2's correction to quadruple zeta. A member may never have been made. The check that follows covers only the members that are marked as within it. On 16 measured enthalpies of reductive elimination (of H2, CH4, SiH4 or a halogen, mostly from groups 13 and 14), ωB97M-V is off by a mean of 11 kJ/mol (3.7%), and passes the marks that were set beforehand."], "members": [{"member": "Mg(vinyl)2", "ωB97M-V": 159.5, "PBE0-D3(BJ)": 179.4, "r²SCAN-D4": 170.8, "ωB97M(2)": 156.6, "CCSD(T)": 157.4}, {"member": "Zn(vinyl)2", "ωB97M-V": 159.7, "PBE0-D3(BJ)": 180.5, "r²SCAN-D4": 172.3, "ωB97M(2)": 159.5, "CCSD(T)": 162.7}, {"member": "Se(vinyl)2", "ωB97M-V": 145.2, "PBE0-D3(BJ)": 168.9, "r²SCAN-D4": 160.9, "ωB97M(2)": 143.5, "CCSD(T)": 140.9}, {"member": "Te(vinyl)2", "ωB97M-V": 146.6, "PBE0-D3(BJ)": 169.5, "r²SCAN-D4": 161.7, "ωB97M(2)": 145.1, "CCSD(T)": 143.8}], "agreement": {"margin": 4.0, "all methods": {"on_each_member's_sign": {"agree": 4, "disagree": 0}, "on_each_pair's_order": {"agree": 4, "disagree": 0, "too_close_to_tell": 2}}, "PBE0-D3(BJ) against ωB97M-V": {"on_each_member's_sign": {"agree": 4, "disagree": 0}, "on_each_pair's_order": {"agree": 4, "disagree": 0, "too_close_to_tell": 2}, "mean_difference": 21.8, "mean_absolute_difference_as_percent_of_the_mean_size": 14.3, "mean_absolute_difference_in_changes_between_members_as_percent_of_their_mean_size": 23.9}, "r²SCAN-D4 against ωB97M-V": {"on_each_member's_sign": {"agree": 4, "disagree": 0}, "on_each_pair's_order": {"agree": 4, "disagree": 0, "too_close_to_tell": 2}, "mean_difference": 13.7, "mean_absolute_difference_as_percent_of_the_mean_size": 9.0, "mean_absolute_difference_in_changes_between_members_as_percent_of_their_mean_size": 27.8}, "ωB97M(2) against ωB97M-V": {"on_each_member's_sign": {"agree": 4, "disagree": 0}, "on_each_pair's_order": {"agree": 4, "disagree": 0, "too_close_to_tell": 2}, "mean_difference": -1.57, "mean_absolute_difference_as_percent_of_the_mean_size": 1.0, "mean_absolute_difference_in_changes_between_members_as_percent_of_their_mean_size": 14.7}, "CCSD(T) against ωB97M-V": {"on_each_member's_sign": {"agree": 4, "disagree": 0}, "on_each_pair's_order": {"agree": 4, "disagree": 0, "too_close_to_tell": 2}, "mean_difference": -1.55, "mean_absolute_difference_as_percent_of_the_mean_size": 2.0, "mean_absolute_difference_in_changes_between_members_as_percent_of_their_mean_size": 40.1}}}, {"quantity": "the saddle point's enthalpy over the separate reactants at 298 K, in kJ/mol", "methods_and_checks": ["Single points, in Gaussian bases, on PBE0-D3(BJ) structures, with shared vibrational and spin–orbit terms. CCSD(T) is in a triple-zeta basis, with MP2's correction to quadruple zeta. A member may never have been made. The check that follows covers only the members that are marked as within it. A check on 9 measured activation energies (of β-hydride elimination from alkyls of B, Al and Ga, and of the decay of SiH4, Si2H6 and GeH4) missed its marks, as only 5 gave a saddle in PBE0. With ωB97M-V added for such saddles, 9 of the same cases give one, and ωB97M-V is off by a mean of 10 kJ/mol (6.3%), and most on Si2H6, whose saddle lies under its products. Its changes between like molecules are 83% off, and too few are clear for a verdict."], "members": [{"member": "Mg(vinyl)2", "ωB97M-V": 189.4, "PBE0-D3(BJ)": 190.2, "r²SCAN-D4": 174.4, "ωB97M(2)": 193.5, "CCSD(T)": 191.6}, {"member": "Zn(vinyl)2", "ωB97M-V": 234.0, "PBE0-D3(BJ)": 235.4, "r²SCAN-D4": 217.2, "ωB97M(2)": 234.9, "CCSD(T)": 235.9}, {"member": "Se(vinyl)2", "note": "PBE0-D3(BJ) gave no saddle here that could be followed down to both sides, so for this barrier the structures and vibrations of the saddle and the reactants are ωB97M-V's.", "ωB97M-V": 331.3, "PBE0-D3(BJ)": 319.6, "r²SCAN-D4": 301.4, "ωB97M(2)": 329.0, "CCSD(T)": 315.4}], "agreement": {"margin": 4.0, "all methods": {"on_each_member's_sign": {"agree": 3, "disagree": 0}, "on_each_pair's_order": {"agree": 3, "disagree": 0}}, "PBE0-D3(BJ) against ωB97M-V": {"on_each_member's_sign": {"agree": 3, "disagree": 0}, "on_each_pair's_order": {"agree": 3, "disagree": 0}, "mean_difference": -3.17, "mean_absolute_difference_as_percent_of_the_mean_size": 1.8, "mean_absolute_difference_in_changes_between_members_as_percent_of_their_mean_size": 9.2}, "r²SCAN-D4 against ωB97M-V": {"on_each_member's_sign": {"agree": 3, "disagree": 0}, "on_each_pair's_order": {"agree": 3, "disagree": 0}, "mean_difference": -20.6, "mean_absolute_difference_as_percent_of_the_mean_size": 8.2, "mean_absolute_difference_in_changes_between_members_as_percent_of_their_mean_size": 10.5}, "ωB97M(2) against ωB97M-V": {"on_each_member's_sign": {"agree": 3, "disagree": 0}, "on_each_pair's_order": {"agree": 3, "disagree": 0}, "mean_difference": 0.9, "mean_absolute_difference_as_percent_of_the_mean_size": 1.0, "mean_absolute_difference_in_changes_between_members_as_percent_of_their_mean_size": 4.5}, "CCSD(T) against ωB97M-V": {"on_each_member's_sign": {"agree": 3, "disagree": 0}, "on_each_pair's_order": {"agree": 3, "disagree": 0}, "mean_difference": -3.93, "mean_absolute_difference_as_percent_of_the_mean_size": 2.7, "mean_absolute_difference_in_changes_between_members_as_percent_of_their_mean_size": 12.8}}}]}